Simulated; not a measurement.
{"material": "amorphous SiO₂/largely crystalline HfO₂ with an oxide layer of 75% Ti and 25% Mo", "family": "dipole layers between amorphous silica and largely crystalline hafnia", "design": {"dopant": "Ti", "codopant": "Mo", "share": 25}, "added_cations_1e14_per_cm2": {"Mo": 1.81, "Ti": 5.44}, "method": "Learned potentials made this structure. NEP89 quenched the two films, and PET-MAD relaxed them, and then, with every mass set to 25 u, melted the middle of the stack at 5000 K, held it at 3200 K for 4.5 ps, cooled it to 1400 K in 9 ps and then to 100 K, and relaxed it. r²SCAN at 500 eV (PAW, Γ point, dipole correction) then relaxed it for up to 12 steps, towards 0.12 eV/Å. Atoms tagged 0 stayed where the potentials put them, and those tagged 2 moved as one body. The undoped stacks' and crystalline oxides' values were calculated beforehand in the DFT code, with the same PAW files. A threshold shift is the vacuum step of a blank, which is the same stack with a layer of HfO₂, less this stack's.", "check_against_measurements": "This method missed its check: for six elements, differences between mean shifts were 0.32 V off, where 0.25 was allowed and predicting no change gives 0.44. That supports a large change's direction, and not its size. The other quantities are unchecked. No measured shift was compared for Mo. Measured with Ti alone, in other stacks: about +0.25 V for 1 nm of its oxide (Maeng et al., Applied Physics Letters 96, 082905, 2010).", "limits": "There is no silicon channel, gate metal or fixed charge, and the layer was put at the interface by hand. The potentials have no explicit long-range electrostatics. PET-MAD's energies favour large dipoles more than r²SCAN's do, so it probably exaggerates differences between layers. The slab's free faces can set its gap. The melt's height is fixed by an assumed volume for each oxide, which the added thickness mostly repeats.", "note": "This is one small glass. Its step scatters from glass to glass by 0.6 to 1.2 V, depending on the layer, so only the mean of many is a prediction. A state's shares are as the DFT code divides it among the atoms, and another division would give other shares.", "zero_of_the_shifts": "The blank only adds HfO₂ to HfO₂, which should shift nothing, yet its vacuum step lies 0.26 ± 0.05 V from that of the stack with no layer, for an unknown cause. So the zero of these shifts is unsure by about that much, and those from the blank were mostly more negative than the measured ones. This layer's mean shift is negative from the blank and positive from the stack with no layer, so the calculation doesn't show which way it moves a threshold.", "threshold_shift_of_all_cells_V": {"mean": -0.128, "standard_error": 0.061, "cells": 125, "mean_from_the_stack_with_no_layer": 0.131}, "r2SCAN": {"vacuum_step_hafnia_less_silica_eV": -3.938, "slab_gap_eV": 1.038, "highest_filled_state_shares": {"O": 0.94, "Si": 0.06, "Hf": 0.0, "Ti": 0.0, "Mo": 0.0}, "lowest_empty_state_shares": {"O": 0.36, "Si": 0.0, "Hf": 0.04, "Ti": 0.09, "Mo": 0.5}, "threshold_shift_V": 2.649, "largest_force_left_eV_per_angstrom": 0.096, "dopants": {"Mo": {"effective_coordination_number": 3.68, "oxygen_bond_angstrom": 1.766, "share_of_its_oxygens_on_Si": 0.0, "share_of_its_oxygens_on_Hf": 0.38}, "Ti": {"effective_coordination_number": 4.12, "oxygen_bond_angstrom": 1.857, "share_of_its_oxygens_on_Si": 0.17, "share_of_its_oxygens_on_Hf": 0.54}}, "Si_O_Si_bridges": 46, "oxygens_on_one_Si": 5, "O_O_bonds": 0}, "structure_from_the_learned_potentials": {"cell_angstrom": [10.5, 10.5, 29.0], "elements": "O O O Si O Si Si Si Si O O O Si O O Si O O Si O Si O O Si O Si O Si O Si O O O O O Si O O Si O Si O O O O O O Si O O O O O O O Si O Si Si Si Si O Si O O O O O Si O O O O Hf O Hf Hf O O O O O O O O O Hf Hf O O O Hf O Hf O O O O Hf O Hf O O O Hf O Hf Hf O O O O Hf Hf Hf O Hf Hf O Hf O O O Hf Hf Hf O O O Hf O Hf O O O O O O O O Hf O O O Ti O O O O Mo O O Ti O O O Ti O O O O O Ti O O O Ti Ti O Mo", "tags": "10100111100101111100001100001000111111010101001000010001111010110101010022122122122221112121112222212211211121221221111211112212122111212111122211111111111111111111111111", "positions_angstrom": [[2.83, 4.933, 9.942], [8.64, 5.703, 7.413], [1.976, 9.704, 9.004], [5.654, 4.928, 6.604], [6.681, 10.021, 8.713], [6.07, 1.012, 9.02], [1.506, 4.029, 12.763], [3.049, 6.014, 11.097], [1.444, 4.708, 9.122], [6.353, 4.644, 8.05], [8.553, 8.902, 7.295], [0.287, 4.183, 10.112], [1.719, 0.686, 8.394], [8.105, 0.618, 11.879], [9.061, 6.098, 11.491], [9.308, 10.235, 11.255], [4.749, 0.879, 9.955], [0.179, 0.495, 11.654], [2.967, 1.622, 5.825], [2.766, 3.223, 5.514], [8.082, 9.222, 8.792], [2.188, 3.916, 7.883], [7.92, 7.858, 9.686], [1.534, 1.266, 11.222], [8.873, 7.211, 5.266], [7.969, 4.474, 8.26], [9.904, 9.843, 5.254], [2.728, 4.519, 6.468], [10.453, 4.332, 12.578], [0.227, 0.651, 5.795], [0.451, 7.987, 6.636], [4.494, 1.259, 5.332], [8.459, 3.266, 11.788], [9.155, 10.146, 9.62], [8.369, 4.54, 9.767], [2.827, 8.358, 9.295], [1.463, 1.65, 9.642], [6.827, 7.464, 12.072], [8.563, 2.838, 5.872], [2.72, 0.202, 11.483], [8.208, 5.837, 5.842], [7.016, 1.965, 9.939], [2.876, 1.287, 7.419], [6.175, 2.129, 12.601], [8.455, 3.114, 7.486], [5.592, 3.574, 5.738], [3.198, 1.956, 17.361], [9.53, 8.482, 6.082], [0.432, 0.506, 7.411], [6.58, 5.996, 5.795], [1.726, 0.815, 5.133], [2.33, 7.364, 10.499], [4.114, 5.325, 6.729], [0.811, 6.047, 8.422], [7.326, 1.817, 5.457], [8.262, 7.466, 11.253], [4.989, 10.254, 12.456], [4.199, 10.265, 11.002], [5.579, 6.61, 12.618], [1.43, 6.865, 7.17], [7.439, 2.066, 11.529], [1.761, 5.754, 6.019], [9.426, 4.495, 11.131], [3.664, 1.102, 14.923], [8.563, 4.352, 5.187], [4.644, 6.16, 11.377], [5.712, 1.647, 7.571], [4.189, 8.92, 10.049], [5.797, 2.002, 6.0], [9.164, 8.718, 11.818], [2.737, 7.598, 7.8], [9.898, 2.016, 5.491], [8.196, 3.028, 22.054], [9.67, 10.027, 23.438], [4.238, 1.7, 19.863], [9.672, 3.027, 23.438], [1.832, 8.277, 22.335], [6.008, 9.609, 18.265], [0.466, 4.775, 23.806], [2.946, 6.527, 22.05], [0.073, 2.797, 18.066], [5.667, 6.529, 21.857], [8.525, 1.278, 23.867], [3.273, 4.777, 23.864], [8.194, 6.53, 22.054], [9.478, 0.81, 19.967], [5.964, 2.915, 19.542], [3.14, 8.077, 18.461], [0.465, 8.278, 23.809], [8.32, 0.309, 17.463], [5.666, 10.027, 21.857], [4.882, 10.288, 19.863], [4.412, 4.15, 19.127], [0.505, 6.218, 19.694], [0.419, 3.026, 21.85], [5.714, 1.277, 23.813], [2.948, 3.027, 22.05], [8.525, 8.279, 23.867], [4.42, 3.026, 23.44], [0.197, 7.703, 16.347], [7.083, 1.278, 22.342], [3.272, 1.278, 23.864], [1.885, 6.562, 18.192], [2.342, 5.391, 12.402], [7.084, 4.778, 22.34], [10.437, 4.455, 15.67], [5.783, 6.789, 19.792], [0.722, 10.131, 19.587], [0.416, 10.026, 21.851], [6.733, 4.923, 20.105], [0.417, 6.528, 21.852], [8.526, 4.78, 23.866], [7.993, 10.017, 19.302], [7.081, 8.279, 22.344], [1.835, 4.776, 22.335], [1.469, 1.562, 20.093], [2.66, 0.237, 16.547], [2.796, 3.081, 19.038], [4.347, 5.169, 15.682], [4.416, 10.027, 23.441], [0.816, 10.196, 17.492], [3.38, 8.751, 16.418], [1.669, 4.617, 20.127], [8.211, 5.026, 18.385], [1.834, 1.278, 22.334], [9.67, 6.528, 23.438], [3.052, 10.115, 18.674], [5.714, 4.777, 23.811], [10.038, 5.784, 17.925], [4.417, 6.526, 23.441], [5.669, 3.026, 21.856], [3.421, 3.231, 15.613], [1.53, 8.25, 20.106], [9.65, 8.9, 18.987], [3.272, 8.277, 23.863], [4.29, 8.294, 20.149], [0.465, 1.278, 23.806], [6.732, 0.982, 20.204], [1.136, 1.66, 15.696], [7.0, 8.387, 20.302], [9.901, 2.812, 19.992], [2.944, 10.028, 22.051], [8.194, 10.028, 22.054], [5.713, 8.277, 23.816], [6.093, 4.725, 15.225], [9.927, 9.987, 15.136], [4.782, 7.023, 18.044], [6.197, 5.407, 13.549], [2.197, 6.483, 15.396], [10.414, 2.8, 16.264], [4.423, 7.362, 13.597], [8.078, 3.06, 19.037], [5.323, 1.014, 13.769], [5.459, 3.002, 15.077], [9.52, 4.853, 20.145], [6.448, 0.433, 15.111], [1.162, 5.744, 16.619], [2.14, 4.167, 17.11], [8.787, 2.285, 15.809], [7.334, 4.653, 16.615], [1.878, 2.621, 12.011], [7.255, 6.811, 18.36], [7.17, 1.384, 16.49], [5.845, 7.226, 15.695], [8.087, 8.476, 16.567], [2.161, 3.713, 14.247], [6.428, 7.998, 17.145], [3.956, 7.092, 15.281], [6.047, 2.048, 17.681], [9.804, 9.165, 16.593]]}, "structure_after_r2SCAN": {"cell_angstrom": [10.5, 10.5, 29.0], "elements": "O O O Si O Si Si Si Si O O O Si O O Si O O Si O Si O O Si O Si O Si O Si O O O O O Si O O Si O Si O O O O O O Si O O O O O O O Si O Si Si Si Si O Si O O O O O Si O O O O Hf O Hf Hf O O O O O O O O O Hf Hf O O O Hf O Hf O O O O Hf O Hf O O O Hf O Hf Hf O O O O Hf Hf Hf O Hf Hf O Hf O O O Hf Hf Hf O O O Hf O Hf O O O O O O O O Hf O O O Ti O O O O Mo O O Ti O O O Ti O O O O O Ti O O O Ti Ti O Mo", "tags": "10100111100101111100001100001000111111010101001000010001111010110101010022122122122221112121112222212211211121221221111211112212122111212111122211111111111111111111111111", "positions_angstrom": [[2.808, 4.92, 9.909], [8.64, 5.703, 7.413], [1.959, 9.713, 9.031], [5.654, 4.928, 6.604], [6.681, 10.021, 8.713], [6.099, 1.021, 8.987], [1.567, 4.079, 12.658], [3.094, 6.033, 10.996], [1.427, 4.697, 9.087], [6.353, 4.644, 8.05], [8.553, 8.902, 7.295], [0.28, 4.161, 10.078], [1.719, 0.686, 8.394], [8.139, 0.633, 11.866], [9.08, 6.112, 11.495], [9.348, 10.252, 11.234], [4.779, 0.92, 9.932], [0.218, 0.512, 11.65], [2.967, 1.622, 5.825], [2.766, 3.223, 5.514], [8.082, 9.222, 8.792], [2.188, 3.916, 7.883], [7.981, 7.848, 9.657], [1.569, 1.283, 11.201], [8.873, 7.211, 5.266], [7.969, 4.474, 8.26], [9.904, 9.843, 5.254], [2.728, 4.519, 6.468], [10.52, 4.394, 12.529], [0.227, 0.651, 5.795], [0.451, 7.987, 6.636], [4.494, 1.259, 5.332], [8.55, 3.246, 11.762], [9.158, 10.158, 9.616], [8.353, 4.566, 9.773], [2.822, 8.369, 9.26], [1.481, 1.666, 9.635], [6.872, 7.58, 11.974], [8.563, 2.838, 5.872], [2.771, 0.231, 11.478], [8.208, 5.837, 5.842], [7.091, 1.962, 9.867], [2.876, 1.287, 7.419], [6.185, 2.187, 12.425], [8.455, 3.114, 7.486], [5.592, 3.574, 5.738], [3.164, 2.106, 17.034], [9.53, 8.482, 6.082], [0.432, 0.506, 7.411], [6.58, 5.996, 5.795], [1.726, 0.815, 5.133], [2.342, 7.389, 10.486], [4.114, 5.325, 6.729], [0.811, 6.047, 8.422], [7.326, 1.817, 5.457], [8.334, 7.495, 11.211], [5.058, 10.216, 12.34], [4.215, 10.275, 10.91], [5.623, 6.665, 12.351], [1.43, 6.865, 7.17], [7.516, 2.079, 11.433], [1.761, 5.754, 6.019], [9.448, 4.515, 11.087], [3.726, 1.272, 14.642], [8.563, 4.352, 5.187], [4.71, 6.196, 11.118], [5.712, 1.647, 7.571], [4.201, 8.935, 9.978], [5.797, 2.002, 6.0], [9.234, 8.735, 11.805], [2.737, 7.598, 7.8], [9.898, 2.016, 5.491], [8.182, 3.194, 21.637], [9.656, 10.193, 23.022], [4.248, 1.86, 19.506], [9.658, 3.193, 23.022], [1.819, 8.443, 21.919], [6.025, 9.766, 17.866], [0.452, 4.941, 23.39], [2.932, 6.693, 21.634], [0.01, 2.944, 17.582], [5.653, 6.695, 21.44], [8.511, 1.444, 23.45], [3.26, 4.943, 23.448], [8.18, 6.696, 21.638], [9.479, 0.971, 19.566], [5.989, 3.071, 19.144], [3.151, 8.246, 18.039], [0.451, 8.444, 23.392], [8.361, 0.5, 17.069], [5.652, 10.194, 21.441], [4.89, 10.447, 19.441], [4.455, 4.316, 18.732], [0.516, 6.411, 19.292], [0.406, 3.192, 21.434], [5.7, 1.443, 23.397], [2.934, 3.194, 21.634], [8.512, 8.446, 23.451], [4.406, 3.192, 23.024], [0.224, 7.841, 15.904], [7.069, 1.445, 21.926], [3.259, 1.444, 23.447], [1.887, 6.749, 17.825], [2.49, 5.396, 12.353], [7.071, 4.944, 21.924], [10.432, 4.64, 15.355], [5.776, 6.945, 19.357], [0.702, 10.28, 19.187], [0.403, 10.192, 21.435], [6.757, 5.098, 19.717], [0.404, 6.694, 21.435], [8.512, 4.946, 23.45], [8.002, 10.182, 18.871], [7.067, 8.445, 21.927], [1.821, 4.942, 21.919], [1.457, 1.738, 19.674], [2.67, 0.391, 16.163], [2.82, 3.26, 18.706], [4.435, 5.276, 15.378], [4.403, 10.193, 23.025], [0.83, 10.258, 17.111], [3.428, 8.909, 16.022], [1.695, 4.8, 19.743], [8.246, 5.206, 18.014], [1.82, 1.444, 21.918], [9.656, 6.694, 23.022], [3.076, 10.279, 18.274], [5.701, 4.943, 23.394], [10.054, 5.982, 17.55], [4.404, 6.692, 23.024], [5.655, 3.193, 21.44], [3.552, 3.367, 15.399], [1.537, 8.428, 19.727], [9.642, 9.041, 18.639], [3.258, 8.443, 23.446], [4.299, 8.447, 19.729], [0.451, 1.444, 23.39], [6.747, 1.131, 19.812], [1.098, 1.644, 15.356], [6.998, 8.544, 19.894], [9.913, 2.963, 19.546], [2.931, 10.194, 21.635], [8.18, 10.194, 21.638], [5.699, 8.443, 23.399], [6.18, 4.827, 14.912], [9.926, 10.104, 14.692], [4.77, 7.172, 17.604], [6.231, 5.414, 13.215], [2.267, 6.589, 15.074], [10.426, 2.92, 15.775], [4.444, 7.423, 13.293], [8.083, 3.218, 18.647], [5.364, 1.04, 13.533], [5.609, 3.093, 14.884], [9.557, 4.997, 19.743], [6.467, 0.467, 14.912], [1.201, 5.841, 16.256], [2.222, 4.355, 16.857], [8.81, 2.426, 15.319], [7.435, 4.757, 16.273], [1.937, 2.641, 11.98], [7.25, 6.968, 17.947], [7.181, 1.588, 16.118], [5.934, 7.321, 15.3], [8.118, 8.633, 16.178], [2.128, 3.777, 14.191], [6.465, 8.177, 16.709], [4.006, 7.197, 14.979], [6.021, 2.148, 17.349], [9.842, 9.299, 16.157]]}, "run_times": ["melt and quench of 2 cells with the learned potential PET-MAD, 64 runs (170 atoms): 2,052 to 5,872 s each on 4 vCPUs (AMD EPYC, Intel Xeon).", "r²SCAN relaxation, 127 runs (170 atoms): 117 to 719 s each on 16 vCPUs (AMD EPYC, Intel Xeon).", "HSE06 single point, 4 runs (170 atoms): 478 to 1,026 s each on 16 vCPUs (AMD EPYC, Intel Xeon)."]}